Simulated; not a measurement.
{"formula": "La2CoAl4Ge2", "space_group": "I4/mmm", "property": "orbital make-up of the electronic states", "method": {"name": "r²SCAN, with Löwdin's projections of the states", "program": "our DFT code", "known_error": "In our tests on 61 crystals, our DFT code and VASP agreed within 0.05 eV on a centre and 1 point on a share nine times in ten, but another choice of orbitals often changes a share by 10 to 60% of itself, and typically moves a centre by 0.1 eV, or by 0.3 for an early metal's d and 0.7 for a metal's p."}, "notes": ["Our DFT code projects the states on free atoms' orbitals, made orthogonal by Löwdin's method, and our own script averages over energy, so counts and shares are approximate.", "A shell's centre is the mean energy of the middle 80% of its filled states, over all its element's atoms, and its marks are the means around their 10% and 90% points. Its count includes its share of the bonds, so a formally empty shell has one too.", "Energies are from the Fermi level, and states are counted down to −12 eV, or −17 for La 5d, Al 3p, Ge 4s and Ge 4p. A shell may have gaps between its marks, so its centre is a mean and needn't be a level. Weight in a distant band can pull a mark far out, and the centre too.", "Densities of states are of both spins, and are converged to about 5%, except beside narrow peaks and in dips. Those at the Fermi level are averaged over about 0.1 eV, so beside a steep edge they take in its tail.", "The rest of the states lies in shells that aren't named, such as most elements' outer s, or in no orbital, as between the atoms. Most metals' empty p shells aren't projected on, so their neighbours' counts and shares take in part of that weight.", "The d shell of La is wide enough to take in part of the neighbours' states, so its weight in the filled states and at the Fermi level can be too high.", "The f shell of La is empty in the free atom, so its count is mixed in from other states, and its weight in the filled states and at the Fermi level depends much on the projection.", "The remaining notes are on the crystal's structure and ground state.", "r²SCAN puts the magnetic metals Cr, Fe and Co too low in energy beside many of their compounds, so one that has been made can seem unstable, most of all where that element is among its competing phases."], "caution": "The crystal's structure or ground state is in some doubt; see the notes after the results.", "values": {"filled_shells": {"La 5d": {"electrons_per_atom": 2.3, "centre_eV": -2.53, "lower_mark_eV": -7.1, "upper_mark_eV": -0.5}, "La 4f": {"electrons_per_atom": 0.2, "centre_eV": -1.81, "lower_mark_eV": -5.1, "upper_mark_eV": -0.3}, "Co 3d": {"electrons_per_atom": 8.1, "centre_eV": -1.84, "lower_mark_eV": -3.2, "upper_mark_eV": -1.1}, "Al 3p": {"electrons_per_atom": 2.0, "centre_eV": -3.74, "lower_mark_eV": -8.6, "upper_mark_eV": -1.1}, "Ge 4s": {"electrons_per_atom": 1.3, "centre_eV": -8.6, "lower_mark_eV": -10.0, "upper_mark_eV": -4.7}, "Ge 4p": {"electrons_per_atom": 2.8, "centre_eV": -2.79, "lower_mark_eV": -5.5, "upper_mark_eV": -1.1}}, "states_at_the_fermi_level_per_eV_per_atom": 0.27, "mean_states_per_eV_per_atom_in_ranges_from_the_fermi_level": {"−1.5 to 0 eV": 0.48, "−0.3 to 0 eV": 0.17, "0 to 0.3 eV": 0.51, "0 to 1.5 eV": 0.5}, "shares_at_the_fermi_level_percent": {"La 5d": 43, "Ge 4p": 15, "Al 3p": 13, "Co 3d": 10, "La 4f": 7, "Ge 4s": 1, "the rest": 10}, "states_at_the_fermi_level_per_eV_per_atom_of_its_element": {"La 5d": 0.51, "La 4f": 0.083, "Co 3d": 0.25, "Al 3p": 0.081, "Ge 4s": 0.007, "Ge 4p": 0.18}}, "structure": {"cell": {"a": 4.222, "c": 20.309}, "sites": [["La", "4e", 0, 0, 0.1833], ["Co", "2a", 0, 0, 0], ["Al", "8g", 0, 0.5, 0.0623], ["Ge", "4e", 0, 0, 0.3484]], "relaxed_in": "r²SCAN", "starting_structure": "a guess, made by putting other elements into another crystal's structure, and relaxing or resizing it with learned potentials"}, "ground_state": {"method": "r²SCAN", "program": "our DFT code", "energy_above_hull_meV_per_atom": 33, "magnetic_order": "ferromagnetic", "kind_of_order_is_decided_in_this_method": false}, "notes_on_the_results": {"notes": ["Within 1.5 eV of the Fermi level the density of states, per eV and atom and averaged over about 0.1 eV, is highest (1.41) at the lower end of that range. Within 1.5 eV of the Fermi level it is lowest (0.15) at −0.20 eV.", "The remaining notes are on the crystal's structure and ground state.", "The magnetic order is undecided, since a rougher run with opposed spins, which are slight within the atomic spheres, ended near or below parallel spins and wasn't followed up. DFT often gives a metal weak moments that the real one lacks, so this one's may not be real."]}, "run_times": {"this_property": ["Our DFT code, r²SCAN single point with density of states (9 atoms, 9×9×9 k-mesh, 16×16×16 k-mesh for the density of states, spin-polarised): 45 s on 16 vCPUs (AMD EPYC)."]}}